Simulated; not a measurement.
{"formula": "InB3O6", "space_group": "C2", "property": "Seebeck coefficient against doping and temperature", "of": {"carriers": "holes"}, "method": {"name": "Boltzmann equation at a constant relaxation time, on HSE06's bands with spin–orbit coupling, as our own script fitted them to its levels and r²SCAN's", "program": "The DFT code and BoltzTraP2 26.3.1", "known_error": "In our only tests with gaps over 1 eV in r²SCAN, on three oxides and TiCoSb, whose gaps reach 2.2 eV, it fell short of all 14 measured coefficients, typically by a third."}, "notes": ["BoltzTraP2 interpolated the bands from 199 k-points that symmetry leaves distinct, and misses further points near the edges by about 1 meV.", "Each mass is that of one parabolic band with as many holes and the same conductivity or Seebeck coefficient.", "The values without an axis are for grains of all orientations side by side. In so low a symmetry the axes are the conductivity's principal ones, which are found anew at each doping and temperature.", "While one sign of carrier conducts, the coefficient depends on how the relaxation time changes with energy, and not on its length. The second set of values has scattering in proportion to the density of states, which in doped crystals missed measurements by more, nearly always falling short, and sometimes had the wrong sign.", "Doping only moves the Fermi level in the static crystal's bands, which is crude at 10²¹ per cm³. Phonon drag and polarons are left out, and whether the crystal can be so doped or so heated isn't calculated.", "The remaining notes are on the crystal's structure and ground state.", "The gap in r²SCAN is typically 20 to 30% too narrow, by our tests."], "caution": "Some of these results are doubtful; see the notes after them.", "structure": {"cell": {"a": 6.169, "b": 5.973, "c": 6.522, "beta": 93.1}, "sites": [["In", "2a", 0, 0, 0], ["B", "2b", 0, 0.9042, 0.5], ["B", "4c", 0.2184, 0.2054, 0.7054], ["O", "4c", 0.0514, 0.0472, 0.6829], ["O", "4c", 0.1851, 0.7701, 0.4622], ["O", "4c", 0.2475, 0.7648, 0.0918]], "relaxed_in": "r²SCAN", "starting_structure": "a calculated one, made by putting other elements into a structure from the Materials Project or the Crystallography Open Database and relaxing it with the learned potential PET-OMat"}, "values": {"net_doping_per_cm3": [1e+18, 1e+19, 1e+20, 1e+21], "seebeck_coefficient_microvolt_per_K": {"300 K": [631, 434, 241, 88], "600 K": [731, 533, 337, 156], "900 K": [795, 597, 399, 210]}, "seebeck_coefficient_with_scattering_by_density_of_states_microvolt_per_K": {"300 K": [569, 372, 183, 33], "600 K": [664, 466, 270, 89], "900 K": [729, 531, 334, 146]}, "seebeck_coefficient_by_axis_microvolt_per_K": {"best conducting": {"300 K": [633, 435, 243, 85], "600 K": [721, 523, 326, 139], "900 K": [770, 572, 374, 180]}, "second": {"300 K": [634, 436, 244, 93], "600 K": [742, 544, 348, 172], "900 K": [814, 616, 419, 232]}, "third": {"300 K": [625, 427, 235, 89], "600 K": [742, 544, 349, 177], "900 K": [822, 624, 427, 242]}}, "conductivity_over_relaxation_time_1e18_per_ohm_m_s": {"300 K": [0.0094, 0.094, 0.92, 7.6], "600 K": [0.0067, 0.067, 0.65, 5.4], "900 K": [0.0045, 0.045, 0.44, 3.9]}, "conductivity_over_relaxation_time_by_axis_1e18_per_ohm_m_s": {"best conducting": {"300 K": [0.015, 0.15, 1.5, 12], "600 K": [0.01, 0.1, 1.0, 8.3], "900 K": [0.0065, 0.065, 0.64, 5.4]}, "second": {"300 K": [0.007, 0.07, 0.69, 5.7], "600 K": [0.0052, 0.052, 0.51, 4.4], "900 K": [0.0037, 0.037, 0.37, 3.4]}, "third": {"300 K": [0.0062, 0.062, 0.6, 4.6], "600 K": [0.0044, 0.044, 0.43, 3.6], "900 K": [0.0032, 0.032, 0.32, 2.9]}}, "fermi_level_below_the_valence_band_top_eV": {"300 K": [-0.13, -0.07, 0.0, 0.1], "600 K": [-0.32, -0.2, -0.08, 0.06], "900 K": [-0.55, -0.37, -0.19, 0.0]}, "conductivity_mass_in_electron_masses": {"300 K": [3.0, 3.0, 3.1, 3.7], "600 K": [4.2, 4.2, 4.3, 5.2], "900 K": [6.3, 6.3, 6.4, 7.3]}, "seebeck_mass_in_electron_masses": {"300 K": [2.9, 2.9, 2.9, 3.1], "600 K": [3.2, 3.2, 3.2, 3.2], "900 K": [3.4, 3.4, 3.5, 3.5]}, "highest_power_factor_over_relaxation_time_1e10_W_per_m_K2_s": {"300 K": 6.7, "600 K": 13, "900 K": 17}, "doping_at_that_power_factor_per_cm3": {"300 K": 4e+20, "600 K": 8e+20, "900 K": 1e+21}, "seebeck_coefficient_at_that_power_factor_microvolt_per_K": {"300 K": 145, "600 K": 170, "900 K": 210}, "gap_of_these_bands_eV": 5.27}, "ground_state": {"method": "r²SCAN", "program": "dft", "energy_above_hull_meV_per_atom": 43, "magnetic_order": "none"}, "notes_on_the_results": {"notes": ["The bands are r²SCAN's, corrected by a fit to HSE06's own levels at 65 k-points. Near the edges the fit misses a point that is left out of it by about 4 meV, on average.", "The bands have a gap of 5.27 eV, against a gap of 4.14 eV in r²SCAN with spin–orbit coupling.", "Within 0.3 eV of their top, the valence bands have maxima at the zone-boundary point k = (1, 0, 0) (one valley) and at the zone-boundary point k = (1, 0, 0) (one valley, 0.17 eV lower). Here k is in the reciprocal axes of the conventional cell. Valleys with a barrier of under 15 meV between them count as one.", "The highest power factor is sought among the dopings of 10¹⁷ to 10²¹ per cm³ that give the coefficient the carriers' own sign, and leave the Fermi level within 0.5 eV of the gap. At 900 K it is still rising at one of those limits."]}, "run_times": {"this_property": ["r²SCAN+SOC single point with band energies, 5 runs (10 atoms, 72 k-points): from 8 s (bands at 17 k-points) to 31 s (bands at 95 k-points) on 16 vCPUs (Intel Xeon), summing to 86 s.", "Gaussian-process model of a hybrid's correction to the bands, 3 runs: 2 to 3 s each on 4 vCPUs, summing to 7 s.", "HSE06+SOC single point with band energies, 2 runs (10 atoms, 48 k-points, light settings): 92 s (bands at 20 k-points) and 99 s (bands at 28 k-points) on 16 vCPUs (Intel Xeon).", "BoltzTraP2, band interpolation and Boltzmann transport (10 atoms, 14 bands, 199 irreducible k-points): 10 s on 4 vCPUs (Intel Xeon).", "BoltzTraP2, band interpolation and search for valleys (10 atoms, 14 bands, 199 irreducible k-points): 4 s on 4 vCPUs (Intel Xeon).", "Together these used 75 vCPU-minutes."]}}